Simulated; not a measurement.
{"formula": "ScGa6Al", "space_group": "P4/mmm", "property": "optical response and colour of a metal", "method": {"name": "r²SCAN", "program": "dft", "known_error": "In our tests on 21 metals, its reflectance near 633 nm missed the measured one by 4 percentage points in the median, but by 19 to 28 in copper, TiN and AuAl₂, and in an earlier test by 38 in VN."}, "notes": ["The spectrum is that of independent particles, without local fields or spin–orbit coupling. The free electrons' damping isn't calculated, but taken as 0.1 eV. The transitions between bands are smeared by 0.1 eV, and their lifetimes, which would smooth peaks and dips, are left out.", "A reflectance is a flat surface's at normal incidence, and the colour is that of its mirror reflection in daylight. They and ε are means over polarisations. The film is free-standing and has that mean ε, and the sunlight is AM1.5G. The sphere is far smaller than the wavelength, and a value for a range is a mean over photon energy.", "The lowest plasmon is taken as the first energy at which ε₁ rises through zero with an ε₂ under 2, or under 5 if that zero is sharp. The strongest peak of energy loss can lie far higher. Over 8 eV ε₁ often grazes zero, so the plasmon can be many eV wide, and another zero could have counted. Its energy hasn't been tested against measurement."], "values": {"unscreened_plasma_energy_of_free_electrons_eV": 6.81, "least_unscreened_plasma_energy_over_polarisations_eV": 6.71, "polarisation_of_plasmon_and_onset": "none, as they are those of the mean ε", "lowest_plasmon_eV": 14.34, "interband_onset_eV": null, "reflectance_percent": {"450 nm": 80, "550 nm": 81, "633 nm": 81, "650 nm": 81}, "permittivity_at_633_nm": {"ε1": -36, "ε2": 36}, "interband_ε2": {"0.5 eV": 156, "0.75 eV": 128, "1 eV": 105, "1.25 eV": 78, "1.5 eV": 63, "2 eV": 34, "3 eV": 14, "5 eV": 4.4}, "plasmonic_quality_−ε1/ε2_at_633_nm": 1.0, "colour_CIELAB": {"L*": 92, "a*": 0, "b*": 1, "C*": 1}, "sunlight_absorbed_by_an_opaque_piece_percent": 19, "daylight_through_a_10_nm_film_percent": 9, "width_of_hyperbolic_range_eV": 0.0, "absorption_of_a_small_sphere_in_water_um2_per_um3": {"400 to 700 nm": 5.7, "700 to 1350 nm": 1.6}, "mean_interband_ε2_from_800_to_2500_nm": 101}, "structure": {"cell": {"a": 5.894, "c": 3.939}, "sites": [["Sc", "1a", 0, 0, 0], ["Ga", "2f", 0, 0.5, 0], ["Ga", "4k", 0.2582, 0.2582, 0.5], ["Al", "1c", 0.5, 0.5, 0]], "relaxed_in": "r²SCAN", "starting_structure": "a calculated one from the Alexandria database"}, "ground_state": {"method": "r²SCAN", "program": "dft", "energy_above_hull_meV_per_atom": 101, "magnetic_order": "none"}, "notes_on_the_results": {"notes": ["The free electrons' plasma energy is 6.81 eV (6.7 across c and 7.0 along c). With the transitions between bands, the lowest plasmon lies at 14.34 eV, where the mean ε₁ rises through zero and ε₂, with the free electrons' part, is 0.08.", "The mean ε₂ of the transitions between bands is already over 1 at 0.3 eV, the lowest energy that is looked at, so no onset is given. A clear window, in which it stays under 1 just above the plasmon, is looked for only where the plasmon lies under 5 eV.", "At 633 nm, by axis, ε is −44 + 33i across c and −20 + 42i along c. Depending on the polarisation, it reflects 84% across c and 73% along c, a contrast of 11 points.", "The absorption of a small sphere of it in water has no strong, clear peak between 0.5 and 5 eV, but rises to 37 μm² per μm³ by 5 eV. The sphere's plasmon needs ε₁ near −3.5 and a small ε₂."]}, "run_times": {"this_property": ["r²SCAN single point with independent-particle optics (8 atoms, 432 k-points, 94 bands, k·p interpolation between the k-points): 57 s on 4 vCPUs (AMD EPYC)."]}}